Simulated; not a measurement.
{"material": "Re on c-BN(110)", "family": "contacts to nitride semiconductors", "design": {"semiconductor": "c-BN", "face": "(110)", "contact": "Re"}, "name": "Re on c-BN(110)", "semiconductor": "c-BN", "semiconductor_face": "(110)", "contact": "Re", "contact_structure": "hcp", "contact_space_group": "P6_3/mmc", "spin": "none, so any magnetic order is left out", "terminating_element": null, "segregated_element": null, "method": "Periodic cells of alternating semiconductor and contact, each with two interfaces and its own orientation of the contact, which takes the strain. The learned potential PET-MAD chose each cell's endings and arrangement. Our DFT code then relaxed all but the semiconductor's middle in r²SCAN (PAW, 480 eV). A barrier joins r²SCAN's Fermi level to the bulk's HSE06 band edges through the electrostatic potential in that middle, with spin–orbit coupling in the valence edge. It and the interface energy are means of the cell's two interfaces. The interface energy is against the bulk semiconductor and the strained contact, whose strain energy is the learned potential's, at the chemical potentials given, which are in the middle of any range that is left free, and against the pure element for any added atoms. That with no reservoir has each cell at the potentials that favour it least, of those that the two crystals allow. A relaxation has settled once its forces are under 0.12 eV/Å and the next step promises under 0.03 eV, or once they are under 0.35 eV/Å and two steps have gained under 0.03 eV.", "check_against_measurements": {"summary": "This method failed its comparison with measurements on such contacts. Against published electron barriers of 13 contacts on GaN and AlN, it was 1.16 eV off (root mean square), though studies of n-type and p-type layers differ by more than that among themselves. Within one study, the difference between two contacts was 1.00 eV off, which is worse than the 0.42 eV of predicting none. AlGaN₂, BN, most compounds and interface energies are unchecked. That comparison came before the search was made to favour stoichiometric faces, and a rerun of most of its cases was still worse than predicting none. The calculated gaps of GaN and AlN are 3.15 and 5.61 eV, against a measured 3.43 (Liu et al., MRS Proceedings) and 6.02 (Physical Review B 82, 075208, 2010). So these values are this method's, and aren't known to be a real contact's.", "properties": {}}, "notes": ["every interface is clean and at 0 K; the search lets the outer 3 to 4 Å of each crystal mix, which for a reactive metal can take up most or all of the contact, as that may be only 11 Å thick", "the search is short and can miss the lowest arrangement, and the barriers have no image lowering or band bending", "the k-mesh is shifted to leave out the zone's centre, so states at a band's very edge aren't sampled; a negative barrier means that the Fermi level lies in the band, and its size is rough", "VASP supplied the band edges' small steps from the k-mesh to the true extrema, and the spin–orbit shift", "in choosing the cells, any more or less N than a stoichiometric face has was priced at whichever end of the semiconductor's range of chemical potentials favours it least"], "electron_barrier_eV": 3.08, "hole_barrier_eV": 2.7, "hse06_band_gap_eV": 5.78, "interface_energy_J_per_m2": 4.08, "interface_energy_with_no_reservoir_J_per_m2": 4.08, "values_are": "means over the cells", "cells_without_a_result": 0, "barrier_standard_error_eV": 0.19, "barrier_standard_error_is": "from the 0.27 eV by which such a contact's cells usually scatter", "chemical_potentials_against_the_elements_eV": {"B": -1.32, "N": -1.32, "Re": 0.0}, "cells": [{"contact_face": "(0001)", "contact_strains_percent": [7.0, -1.8], "area_angstrom2": 55.4, "formula": "B96N96Re64", "electron_barrier_eV": 3.1, "hole_barrier_eV": 2.68, "interface_energy_J_per_m2": 3.71, "k_mesh": [6, 4, 1], "largest_force_eV_per_angstrom": 0.138, "relaxation_settled": true, "thickest_mixed_layer_angstrom": 0.0, "contact_atoms": 64, "contact_atoms_over_3.6_angstrom_from_the_semiconductors": 48, "structure_from_the_learned_potential": {"lattice_angstrom": [[5.11, 0.0, 0.0], [0.0, 10.84, 0.0], [-0.319, 3.188, 38.23]], "species": ["Re", "Re", "Re", "Re", "Re", "Re", "Re", "Re", "Re", "Re", "Re", "Re", "Re", "Re", "Re", "Re", "N", "N", "B", "B", "B", "N", "B", "N", "B", "B", "N", "N", "N", "N", "B", "B", "B", "N", "N", "B", "N", "B", "B", "N", "N", "N", "N", "B", "N", "B", "B", "B", "N", "N", "B", "B", "B", "B", "B", "B", "N", "N", "B", "B", "N", "N", "N", "N", "N", "B", "B", "B", "N", "B", "N", "B", "N", "N", "B", "N", "N", "N", "N", "N", "N", "N", "B", "B", "B", "B", "B", "B", "N", "N", "N", "N", "N", "N", "B", "B", "B", "B", "B", "B", "N", "N", "N", "N", "N", "N", "B", "B", "B", "B", "B", "B", "N", "N", "N", "N", "N", "N", "B", "B", "B", "B", "B", "B", "N", "N", "N", "N", "N", "N", "B", "B", "B", "B", "B", "B", "N", "N", "N", "N", "N", "N", "B", "B", "B", "B", "B", "B", "N", "N", "N", "N", "B", "N", "B", "B", "N", "B", "B", "B", "N", "N", "N", "B", "N", "N", "B", "B", "N", "B", "B", "B", "B", "B", "N", "B", "N", "B", "N", "B", "N", "B", "N", "N", "B", "N", "B", "N", "N", "B", "N", "B", "B", "B", "N", "N", "N", "B", "N", "N", "B", "B", "N", "B", "B", "B", "N", "N", "Re", "Re", "Re", "Re", "Re", "Re", "Re", "Re", "Re", "Re", "Re", "Re", "Re", "Re", "Re", "Re", "Re", "Re", "Re", "Re", "Re", "Re", "Re", "Re", "Re", "Re", "Re", "Re", "Re", "Re", "Re", "Re", "Re", "Re", "Re", "Re", "Re", "Re", "Re", "Re", "Re", "Re", "Re", "Re", "Re", "Re", "Re", "Re"], "cartesian_positions_angstrom": [[4.191, 4.817, -13.638], [1.643, 8.872, -13.646], [1.617, 0.764, -13.623], [4.197, 7.532, -13.631], [4.255, 10.243, -13.602], [1.701, 6.177, -13.591], [1.674, 3.462, -13.58], [4.212, 2.095, -13.579], [2.539, 10.239, -11.627], [5.094, 6.191, -11.584], [0.005, 3.428, -11.554], [2.536, 2.133, -11.481], [5.09, 8.891, -11.466], [2.561, 7.526, -11.463], [2.53, 4.9, -11.398], [5.083, 0.674, -11.346], [2.553, 6.283, -9.589], [5.105, 9.941, -9.578], [1.296, 9.099, -9.559], [3.812, 9.088, -9.535], [3.839, 5.449, -9.502], [2.559, 9.922, -9.51], [3.857, 1.845, -9.505], [0.004, 2.702, -9.499], [1.27, 5.453, -9.491], [1.259, 1.845, -9.496], [0.001, 6.25, -9.489], [2.557, 2.622, -9.465], [3.832, 8.114, -8.326], [1.278, 8.124, -8.341], [0.004, 7.235, -8.315], [2.553, 7.24, -8.305], [2.554, 3.593, -8.284], [3.827, 4.485, -8.295], [1.28, 4.484, -8.296], [2.555, 0.006, -8.291], [1.27, 0.877, -8.293], [0.001, 3.604, -8.27], [-0.001, 0.003, -8.281], [3.838, 0.879, -8.287], [2.552, 6.328, -7.039], [5.113, 6.327, -7.021], [5.114, 9.922, -7.022], [1.284, 9.028, -7.017], [2.556, 9.937, -7.008], [3.832, 9.032, -7.011], [1.281, 5.418, -7.005], [3.832, 5.428, -7.009], [5.118, 2.702, -6.997], [2.554, 2.691, -6.998], [1.278, 1.791, -6.996], [3.84, 1.8, -6.993], [-0.003, -0.009, -5.735], [2.554, -0.008, -5.728], [2.556, 7.228, -5.749], [0.001, 7.226, -5.746], [3.835, 8.127, -5.743], [1.275, 8.124, -5.751], [5.11, 3.609, -5.733], [2.558, 3.609, -5.736], [1.278, 4.506, -5.739], [3.833, 4.514, -5.743], [3.829, 0.886, -5.737], [1.276, 0.888, -5.731], [5.106, 9.927, -4.468], [3.828, 9.035, -4.464], [3.833, 5.425, -4.468], [1.275, 9.031, -4.47], [2.552, 6.324, -4.473], [1.276, 5.422, -4.47], [2.55, 9.929, -4.467], [3.832, 1.804, -4.469], [2.553, 2.704, -4.469], [5.106, 2.708, -4.465], [1.274, 1.807, -4.461], [-0.0, 6.325, -4.476], [3.832, 4.517, -3.194], [3.832, 8.13, -3.194], [3.832, 0.903, -3.194], [1.278, 4.517, -3.194], [1.278, 8.13, -3.194], [1.278, 0.903, -3.194], [0.0, 7.227, -3.194], [0.0, 0.0, -3.194], [0.0, 3.613, -3.194], [2.555, 7.227, -3.194], [2.555, 0.0, -3.194], [2.555, 3.613, -3.194], [0.0, 6.323, -1.916], [0.0, 9.936, -1.916], [0.0, 2.71, -1.916], [2.555, 6.323, -1.916], [2.555, 9.936, -1.916], [2.555, 2.71, -1.916], [1.278, 9.033, -1.916], [1.278, 1.807, -1.916], [1.278, 5.42, -1.916], [3.832, 9.033, -1.916], [3.832, 1.807, -1.916], [3.832, 5.42, -1.916], [1.278, 8.13, -0.639], [1.278, 0.903, -0.639], [1.278, 4.517, -0.639], [3.832, 8.13, -0.639], [3.832, 0.903, -0.639], [3.832, 4.517, -0.639], [2.555, 0.0, -0.639], [2.555, 3.613, -0.639], [2.555, 7.227, -0.639], [5.11, 0.0, -0.639], [5.11, 3.613, -0.639], [5.11, 7.227, -0.639], [2.555, 9.936, 0.639], [2.555, 2.71, 0.639], [2.555, 6.323, 0.639], [0.0, 9.936, 0.639], [0.0, 2.71, 0.639], [0.0, 6.323, 0.639], [3.832, 1.807, 0.639], [3.832, 5.42, 0.639], [3.832, 9.033, 0.639], [1.278, 1.807, 0.639], [1.278, 5.42, 0.639], [1.278, 9.033, 0.639], [3.832, 0.903, 1.916], [3.832, 4.517, 1.916], [3.832, 8.13, 1.916], [1.278, 0.903, 1.916], [1.278, 4.517, 1.916], [1.278, 8.13, 1.916], [0.0, 3.613, 1.916], [0.0, 7.227, 1.916], [0.0, 0.0, 1.916], [2.555, 3.613, 1.916], [2.555, 7.227, 1.916], [2.555, 0.0, 1.916], [0.0, 2.71, 3.194], [0.0, 6.323, 3.194], [0.0, 9.936, 3.194], [2.555, 2.71, 3.194], [2.555, 6.323, 3.194], [2.555, 9.936, 3.194], [1.278, 5.42, 3.194], [1.278, 9.033, 3.194], [1.278, 1.807, 3.194], [3.832, 5.42, 3.194], [3.832, 9.033, 3.194], [3.832, 1.807, 3.194], [1.281, 0.901, 4.47], [3.838, 4.514, 4.473], [3.831, 8.134, 4.473], [1.281, 4.52, 4.469], [2.556, 3.618, 4.464], [1.274, 8.129, 4.478], [5.12, 3.615, 4.463], [2.556, 7.232, 4.472], [3.834, 0.902, 4.474], [0.003, -0.001, 4.471], [-0.004, 7.232, 4.463], [2.559, 0.001, 4.464], [2.557, 2.707, 5.738], [5.116, 2.708, 5.741], [5.115, 6.328, 5.742], [1.282, 1.805, 5.736], [2.554, 6.322, 5.745], [5.11, 9.937, 5.753], [3.836, 5.428, 5.735], [1.28, 5.423, 5.734], [2.557, 9.939, 5.747], [1.278, 9.043, 5.744], [3.836, 9.038, 5.742], [3.838, 1.812, 5.737], [2.551, 3.617, 7.001], [5.108, 3.624, 6.997], [3.826, 4.526, 7.003], [2.563, 7.232, 7.012], [1.276, 4.524, 7.005], [5.115, 7.233, 7.011], [1.278, 0.907, 7.01], [5.113, 0.006, 7.016], [3.84, 8.14, 7.019], [2.559, 0.013, 7.012], [3.837, 0.91, 7.025], [1.282, 8.14, 7.031], [3.83, 5.438, 8.273], [2.562, 2.692, 8.293], [3.835, 1.826, 8.281], [5.102, 2.7, 8.288], [2.546, 6.307, 8.304], [1.276, 1.822, 8.285], [0.01, 6.306, 8.304], [1.282, 5.418, 8.293], [1.286, 9.057, 8.3], [3.836, 9.051, 8.31], [5.114, 9.935, 8.338], [2.562, 9.94, 8.328], [1.278, 4.442, 9.466], [2.578, 3.669, 9.492], [3.834, 8.076, 9.492], [3.829, 4.531, 9.499], [2.566, 7.271, 9.501], [5.084, 3.668, 9.51], [1.278, 0.912, 9.514], [5.107, 7.274, 9.509], [0.026, 0.074, 9.54], [2.54, 0.081, 9.551], [3.843, 0.931, 9.575], [1.286, 8.106, 9.59], [3.87, 2.513, 11.354], [1.314, 6.747, 11.403], [1.282, 9.363, 11.465], [3.863, 10.731, 11.464], [1.309, 3.978, 11.485], [3.835, 5.266, 11.553], [3.86, 8.036, 11.59], [1.302, 1.246, 11.63], [4.736, 3.938, 13.576], [2.14, 8.017, 13.593], [2.171, 5.304, 13.586], [4.697, 1.242, 13.603], [4.757, 9.373, 13.637], [2.223, 2.605, 13.632], [2.194, 10.713, 13.646], [4.756, 6.656, 13.643], [3.882, 2.592, 15.866], [1.309, 1.238, 15.799], [3.87, 5.29, 15.814], [1.313, 3.95, 15.828], [3.858, 8.006, 15.812], [1.327, 6.658, 15.863], [3.876, 10.724, 15.864], [1.318, 9.361, 15.868], [2.194, 2.588, 17.999], [4.765, 1.232, 18.03], [2.204, 5.294, 18.019], [4.761, 3.949, 18.027], [2.21, 8.007, 18.036], [4.747, 6.654, 18.002], [2.195, 10.726, 18.02], [4.749, 9.355, 18.015], [3.865, 2.589, 20.199], [1.328, 1.24, 20.227], [3.873, 5.304, 20.217], [1.328, 3.94, 20.222], [3.884, 8.004, 20.236], [1.311, 6.648, 20.208], [3.88, 10.711, 20.21], [1.314, 9.364, 20.203], [2.213, 2.591, 22.435], [4.752, 1.235, 22.369], [2.204, 5.301, 22.401], [4.754, 3.941, 22.366], [2.193, 8.006, 22.371], [4.762, 6.641, 22.425], [2.206, 10.711, 22.371], [4.771, 9.358, 22.419]]}, "structure_relaxed_in_r2scan": {"lattice_angstrom": [[5.11, 0.0, 0.0], [0.0, 10.84, 0.0], [-0.254, 3.156, 38.306]], "species": ["Re", "Re", "Re", "Re", "Re", "Re", "Re", "Re", "Re", "Re", "Re", "Re", "Re", "Re", "Re", "Re", "N", "N", "B", "B", "B", "N", "B", "N", "B", "B", "N", "N", "N", "N", "B", "B", "B", "N", "N", "B", "N", "B", "B", "N", "N", "N", "N", "B", "N", "B", "B", "B", "N", "N", "B", "B", "B", "B", "B", "B", "N", "N", "B", "B", "N", "N", "N", "N", "N", "B", "B", "B", "N", "B", "N", "B", "N", "N", "B", "N", "N", "N", "N", "N", "N", "N", "B", "B", "B", "B", "B", "B", "N", "N", "N", "N", "N", "N", "B", "B", "B", "B", "B", "B", "N", "N", "N", "N", "N", "N", "B", "B", "B", "B", "B", "B", "N", "N", "N", "N", "N", "N", "B", "B", "B", "B", "B", "B", "N", "N", "N", "N", "N", "N", "B", "B", "B", "B", "B", "B", "N", "N", "N", "N", "N", "N", "B", "B", "B", "B", "B", "B", "N", "N", "N", "N", "B", "N", "B", "B", "N", "B", "B", "B", "N", "N", "N", "B", "N", "N", "B", "B", "N", "B", "B", "B", "B", "B", "N", "B", "N", "B", "N", "B", "N", "B", "N", "N", "B", "N", "B", "N", "N", "B", "N", "B", "B", "B", "N", "N", "N", "B", "N", "N", "B", "B", "N", "B", "B", "B", "N", "N", "Re", "Re", "Re", "Re", "Re", "Re", "Re", "Re", "Re", "Re", "Re", "Re", "Re", "Re", "Re", "Re", "Re", "Re", "Re", "Re", "Re", "Re", "Re", "Re", "Re", "Re", "Re", "Re", "Re", "Re", "Re", "Re", "Re", "Re", "Re", "Re", "Re", "Re", "Re", "Re", "Re", "Re", "Re", "Re", "Re", "Re", "Re", "Re"], "cartesian_positions_angstrom": [[4.194, 4.886, -13.676], [1.617, 8.941, -13.679], [1.589, 0.85, -13.65], [4.132, 7.619, -13.65], [4.185, 10.343, -13.635], [1.634, 6.254, -13.595], [1.625, 3.546, -13.625], [4.187, 2.174, -13.594], [2.471, 10.309, -11.652], [5.024, 6.271, -11.619], [-0.026, 3.464, -11.564], [2.523, 2.229, -11.529], [5.053, 8.962, -11.551], [2.494, 7.57, -11.458], [2.485, 4.945, -11.506], [5.025, 0.707, -11.411], [2.546, 6.276, -9.604], [5.1, 9.916, -9.602], [1.317, 9.101, -9.554], [3.787, 9.099, -9.528], [3.854, 5.477, -9.493], [2.553, 9.946, -9.518], [3.87, 1.875, -9.517], [0.008, 2.742, -9.493], [1.247, 5.48, -9.476], [1.258, 1.88, -9.494], [-0.004, 6.274, -9.498], [2.561, 2.636, -9.484], [3.829, 8.118, -8.322], [1.282, 8.122, -8.33], [0.002, 7.246, -8.323], [2.552, 7.238, -8.302], [2.558, 3.617, -8.313], [3.826, 4.512, -8.301], [1.286, 4.51, -8.297], [2.558, 0.024, -8.312], [1.269, 0.887, -8.302], [0.002, 3.636, -8.284], [-0.0, 0.007, -8.307], [3.848, 0.889, -8.302], [2.557, 6.326, -7.03], [5.113, 6.33, -7.023], [5.113, 9.926, -7.036], [1.284, 9.035, -7.029], [2.558, 9.936, -7.022], [3.831, 9.034, -7.022], [1.279, 5.426, -7.015], [3.836, 5.426, -7.015], [5.111, 2.714, -7.008], [2.557, 2.705, -7.019], [1.276, 1.807, -7.014], [3.838, 1.806, -7.016], [0.002, -0.006, -5.749], [2.556, -0.007, -5.746], [2.555, 7.225, -5.745], [0.002, 7.224, -5.747], [3.832, 8.124, -5.749], [1.28, 8.127, -5.754], [5.111, 3.61, -5.741], [2.557, 3.608, -5.747], [1.28, 4.515, -5.746], [3.833, 4.516, -5.746], [3.835, 0.895, -5.745], [1.278, 0.896, -5.744], [5.111, 9.933, -4.47], [3.832, 9.032, -4.472], [3.834, 5.42, -4.47], [1.278, 9.03, -4.473], [2.556, 6.322, -4.468], [1.278, 5.419, -4.471], [2.554, 9.934, -4.466], [3.834, 1.805, -4.47], [2.556, 2.709, -4.467], [5.11, 2.71, -4.464], [1.278, 1.806, -4.469], [0.001, 6.324, -4.467], [3.832, 4.517, -3.194], [3.832, 8.13, -3.194], [3.832, 0.903, -3.194], [1.278, 4.517, -3.194], [1.278, 8.13, -3.194], [1.278, 0.903, -3.194], [0.0, 7.227, -3.194], [0.0, 0.0, -3.194], [0.0, 3.613, -3.194], [2.555, 7.227, -3.194], [2.555, 0.0, -3.194], [2.555, 3.613, -3.194], [0.0, 6.323, -1.916], [0.0, 9.936, -1.916], [0.0, 2.71, -1.916], [2.555, 6.323, -1.916], [2.555, 9.936, -1.916], [2.555, 2.71, -1.916], [1.278, 9.033, -1.916], [1.278, 1.807, -1.916], [1.278, 5.42, -1.916], [3.832, 9.033, -1.916], [3.832, 1.807, -1.916], [3.832, 5.42, -1.916], [1.278, 8.13, -0.639], [1.278, 0.903, -0.639], [1.278, 4.517, -0.639], [3.832, 8.13, -0.639], [3.832, 0.903, -0.639], [3.832, 4.517, -0.639], [2.555, 0.0, -0.639], [2.555, 3.613, -0.639], [2.555, 7.227, -0.639], [5.11, 0.0, -0.639], [5.11, 3.613, -0.639], [5.11, 7.227, -0.639], [2.555, 9.936, 0.639], [2.555, 2.71, 0.639], [2.555, 6.323, 0.639], [0.0, 9.936, 0.639], [0.0, 2.71, 0.639], [0.0, 6.323, 0.639], [3.832, 1.807, 0.639], [3.832, 5.42, 0.639], [3.832, 9.033, 0.639], [1.278, 1.807, 0.639], [1.278, 5.42, 0.639], [1.278, 9.033, 0.639], [3.832, 0.903, 1.916], [3.832, 4.517, 1.916], [3.832, 8.13, 1.916], [1.278, 0.903, 1.916], [1.278, 4.517, 1.916], [1.278, 8.13, 1.916], [0.0, 3.613, 1.916], [0.0, 7.227, 1.916], [0.0, 0.0, 1.916], [2.555, 3.613, 1.916], [2.555, 7.227, 1.916], [2.555, 0.0, 1.916], [0.0, 2.71, 3.194], [0.0, 6.323, 3.194], [0.0, 9.936, 3.194], [2.555, 2.71, 3.194], [2.555, 6.323, 3.194], [2.555, 9.936, 3.194], [1.278, 5.42, 3.194], [1.278, 9.033, 3.194], [1.278, 1.807, 3.194], [3.832, 5.42, 3.194], [3.832, 9.033, 3.194], [3.832, 1.807, 3.194], [1.278, 0.902, 4.467], [3.832, 4.516, 4.463], [3.83, 8.129, 4.467], [1.275, 4.517, 4.468], [2.553, 3.613, 4.469], [1.278, 8.13, 4.469], [5.109, 3.611, 4.471], [2.554, 7.225, 4.47], [3.832, 0.899, 4.47], [0.001, -0.001, 4.471], [-0.001, 7.228, 4.47], [2.554, -0.002, 4.472], [2.555, 2.704, 5.745], [5.106, 2.705, 5.748], [5.109, 6.324, 5.746], [1.275, 1.803, 5.746], [2.555, 6.324, 5.747], [5.109, 9.935, 5.75], [3.832, 5.417, 5.739], [1.277, 5.418, 5.746], [2.554, 9.934, 5.752], [1.276, 9.036, 5.744], [3.831, 9.031, 5.746], [3.832, 1.801, 5.747], [2.557, 3.614, 7.015], [5.107, 3.614, 7.02], [3.832, 4.52, 7.005], [2.552, 7.234, 7.014], [1.277, 4.514, 7.017], [5.108, 7.233, 7.017], [1.275, 0.905, 7.021], [5.113, 0.002, 7.024], [3.83, 8.134, 7.02], [2.548, 0.001, 7.029], [3.83, 0.891, 7.034], [1.276, 8.135, 7.028], [3.829, 5.44, 8.283], [2.565, 2.692, 8.302], [3.834, 1.811, 8.307], [5.095, 2.694, 8.302], [2.546, 6.316, 8.295], [1.275, 1.829, 8.312], [0.005, 6.315, 8.301], [1.275, 5.423, 8.312], [1.278, 9.045, 8.301], [3.834, 9.049, 8.322], [5.113, 9.925, 8.325], [2.552, 9.924, 8.328], [1.271, 4.442, 9.484], [2.574, 3.686, 9.493], [3.836, 8.079, 9.499], [3.824, 4.547, 9.492], [2.585, 7.286, 9.475], [5.072, 3.681, 9.516], [1.281, 0.911, 9.518], [5.088, 7.282, 9.492], [0.045, 0.067, 9.529], [2.515, 0.064, 9.553], [3.84, 0.881, 9.601], [1.286, 8.082, 9.603], [3.916, 2.513, 11.414], [1.347, 6.751, 11.503], [1.34, 9.374, 11.458], [3.889, 10.769, 11.552], [1.311, 4.034, 11.53], [3.859, 5.268, 11.561], [3.92, 8.076, 11.621], [1.361, 1.274, 11.651], [4.752, 3.978, 13.597], [2.2, 8.06, 13.599], [2.21, 5.351, 13.617], [4.76, 1.307, 13.635], [4.816, 9.426, 13.646], [2.239, 2.656, 13.651], [2.218, 10.748, 13.68], [4.751, 6.69, 13.677], [3.889, 2.642, 15.925], [1.316, 1.288, 15.876], [3.864, 5.346, 15.897], [1.31, 3.993, 15.9], [3.869, 8.061, 15.882], [1.336, 6.697, 15.907], [3.873, 10.763, 15.914], [1.321, 9.408, 15.931], [2.246, 2.64, 18.015], [4.809, 1.28, 18.042], [2.26, 5.347, 18.05], [4.816, 3.996, 18.052], [2.265, 8.052, 18.048], [4.808, 6.709, 18.011], [2.252, 10.777, 18.038], [4.808, 9.408, 18.049], [3.878, 2.637, 20.261], [1.329, 1.291, 20.275], [3.869, 5.354, 20.252], [1.329, 3.988, 20.278], [3.884, 8.054, 20.289], [1.312, 6.703, 20.271], [3.874, 10.764, 20.267], [1.318, 9.409, 20.245], [2.26, 2.643, 22.428], [4.812, 1.28, 22.386], [2.27, 5.345, 22.401], [4.801, 3.994, 22.381], [2.24, 8.054, 22.395], [4.819, 6.699, 22.421], [2.254, 10.762, 22.386], [4.82, 9.413, 22.415]]}}, {"contact_face": "(10-11)", "contact_strains_percent": [2.2, -2.9], "area_angstrom2": 55.4, "formula": "B96N96Re56", "electron_barrier_eV": 3.05, "hole_barrier_eV": 2.73, "interface_energy_J_per_m2": 4.44, "k_mesh": [6, 4, 1], "largest_force_eV_per_angstrom": 0.316, "relaxation_settled": true, "thickest_mixed_layer_angstrom": 0.0, "contact_atoms": 56, "contact_atoms_over_3.6_angstrom_from_the_semiconductors": 40, "structure_from_the_learned_potential": {"lattice_angstrom": [[-5.11, 0.0, 0.0], [-2.555, -10.84, 0.0], [0.728, -5.055, 35.633]], "species": ["Re", "Re", "Re", "Re", "Re", "Re", "Re", "Re", "Re", "Re", "Re", "Re", "Re", "Re", "Re", "Re", "N", "N", "N", "B", "N", "B", "B", "B", "B", "N", "N", "B", "B", "N", "N", "B", "B", "N", "N", "N", "B", "B", "B", "N", "N", "N", "N", "N", "B", "N", "B", "B", "B", "B", "N", "B", "B", "B", "N", "B", "N", "B", "N", "B", "B", "N", "N", "N", "N", "B", "N", "B", "B", "B", "N", "B", "N", "B", "N", "N", "N", "N", "N", "N", "N", "N", "B", "B", "B", "B", "B", "B", "N", "N", "N", "N", "N", "N", "B", "B", "B", "B", "B", "B", "N", "N", "N", "N", "N", "N", "B", "B", "B", "B", "B", "B", "N", "N", "N", "N", "N", "N", "B", "B", "B", "B", "B", "B", "N", "N", "N", "N", "N", "N", "B", "B", "B", "B", "B", "B", "N", "N", "N", "N", "N", "N", "B", "B", "B", "B", "B", "B", "B", "N", "N", "N", "N", "N", "B", "B", "B", "N", "B", "B", "N", "N", "B", "N", "B", "B", "B", "N", "N", "N", "B", "B", "B", "B", "B", "N", "N", "B", "N", "B", "N", "N", "B", "N", "N", "B", "N", "B", "B", "N", "B", "N", "B", "N", "N", "B", "N", "B", "B", "B", "N", "N", "B", "B", "N", "N", "N", "B", "Re", "Re", "Re", "Re", "Re", "Re", "Re", "Re", "Re", "Re", "Re", "Re", "Re", "Re", "Re", "Re", "Re", "Re", "Re", "Re", "Re", "Re", "Re", "Re", "Re", "Re", "Re", "Re", "Re", "Re", "Re", "Re", "Re", "Re", "Re", "Re", "Re", "Re", "Re", "Re"], "cartesian_positions_angstrom": [[-3.265, -1.079, -13.794], [-2.571, -3.82, -13.789], [-1.85, -6.505, -13.764], [-6.334, -9.221, -13.673], [-0.691, -0.306, -13.493], [-3.769, -8.471, -13.421], [-5.134, -3.046, -13.443], [-4.415, -5.777, -13.33], [-2.038, -2.193, -11.777], [-6.255, -4.865, -11.757], [-5.464, -7.633, -11.662], [-5.01, -10.419, -11.497], [-4.666, -1.382, -11.452], [-2.446, -9.502, -11.341], [-2.873, -6.802, -11.338], [-3.683, -4.132, -11.283], [-2.636, -8.181, -9.605], [-5.092, -4.58, -9.584], [-2.502, -0.875, -9.567], [-3.914, -9.03, -9.556], [-5.164, -8.15, -9.552], [-1.327, -5.38, -9.539], [-6.4, -9.008, -9.51], [-1.224, -1.717, -9.532], [-3.806, -5.447, -9.484], [-2.598, -4.529, -9.457], [-5.05, -0.934, -9.46], [-3.77, -1.717, -9.44], [-5.104, -3.614, -8.326], [-1.264, -2.72, -8.335], [-6.411, -6.356, -8.331], [-5.134, -7.242, -8.305], [-2.57, -7.256, -8.294], [-6.386, -9.95, -8.285], [-3.838, -9.945, -8.302], [-3.845, -6.392, -8.286], [-5.092, -10.82, -8.283], [-2.551, -3.606, -8.275], [-2.543, -10.816, -8.278], [-3.811, -2.717, -8.298], [-5.109, -4.526, -7.045], [-2.553, -8.14, -7.024], [-2.553, -0.906, -7.026], [-5.123, -8.13, -7.015], [-1.28, -5.426, -7.018], [-2.554, -4.523, -7.003], [-1.265, -1.801, -7.012], [-3.836, -5.431, -7.005], [-6.383, -9.042, -6.996], [-3.84, -9.033, -7.007], [-5.104, -0.899, -7.009], [-3.831, -1.804, -6.997], [-5.109, -3.618, -5.749], [-2.552, -7.225, -5.742], [-1.278, -2.711, -5.754], [-5.113, -7.226, -5.737], [-6.388, -6.324, -5.756], [-2.551, -3.618, -5.734], [-3.832, -6.328, -5.744], [-5.109, -10.837, -5.734], [-2.557, -10.838, -5.729], [-3.828, -2.711, -5.748], [-6.39, -9.937, -5.739], [-3.835, -9.931, -5.742], [-5.107, -4.516, -4.471], [-1.278, -1.798, -4.469], [-2.554, -8.128, -4.475], [-1.274, -5.418, -4.472], [-3.83, -5.42, -4.466], [-3.833, -9.027, -4.462], [-5.111, -8.128, -4.47], [-6.385, -9.031, -4.464], [-2.558, -0.902, -4.47], [-3.831, -1.804, -4.465], [-5.109, -0.905, -4.464], [-2.554, -4.516, -4.468], [-1.278, -2.71, -3.194], [-3.832, -9.936, -3.194], [-3.832, -2.71, -3.194], [-6.387, -9.936, -3.194], [-6.387, -6.323, -3.194], [-3.832, -6.323, -3.194], [0.0, 0.0, -3.194], [-2.555, -7.227, -3.194], [-2.555, 0.0, -3.194], [-5.11, -7.227, -3.194], [-5.11, -3.613, -3.194], [-2.555, -3.613, -3.194], [-5.11, -0.903, -1.916], [-2.555, -8.13, -1.916], [-2.555, -0.903, -1.916], [-5.11, -8.13, -1.916], [-5.11, -4.517, -1.916], [-2.555, -4.517, -1.916], [-6.387, -9.033, -1.916], [-1.278, -5.42, -1.916], [-3.832, -9.033, -1.916], [-3.832, -5.42, -1.916], [-3.832, -1.807, -1.916], [-1.278, -1.807, -1.916], [-6.387, -9.936, -0.639], [-6.387, -6.323, -0.639], [-3.832, -9.936, -0.639], [-3.832, -6.323, -0.639], [-3.832, -2.71, -0.639], [-1.278, -2.71, -0.639], [-5.11, -7.227, -0.639], [-5.11, -3.613, -0.639], [-2.555, -7.227, -0.639], [-2.555, -3.613, -0.639], [-2.555, 0.0, -0.639], [0.0, 0.0, -0.639], [-5.11, -8.13, 0.639], [-5.11, -4.517, 0.639], [-2.555, -8.13, 0.639], [-2.555, -4.517, 0.639], [-2.555, -0.903, 0.639], [-5.11, -0.903, 0.639], [-3.832, -5.42, 0.639], [-3.832, -1.807, 0.639], [-1.278, -5.42, 0.639], [-1.278, -1.807, 0.639], [-3.832, -9.033, 0.639], [-6.387, -9.033, 0.639], [-3.832, -6.323, 1.916], [-3.832, -2.71, 1.916], [-6.387, -6.323, 1.916], [-1.278, -2.71, 1.916], [-3.832, -9.936, 1.916], [-6.387, -9.936, 1.916], [-2.555, -3.613, 1.916], [-2.555, 0.0, 1.916], [-5.11, -3.613, 1.916], [0.0, 0.0, 1.916], [-2.555, -7.227, 1.916], [-5.11, -7.227, 1.916], [-2.555, -4.517, 3.194], [-2.555, -0.903, 3.194], [-5.11, -4.517, 3.194], [-5.11, -0.903, 3.194], [-2.555, -8.13, 3.194], [-5.11, -8.13, 3.194], [-1.278, -1.807, 3.194], [-3.832, -9.033, 3.194], [-3.832, -1.807, 3.194], [-6.387, -9.033, 3.194], [-1.278, -5.42, 3.194], [-3.832, -5.42, 3.194], [-7.663, -10.832, 4.46], [-6.384, -9.932, 4.466], [-3.834, -6.322, 4.464], [-3.834, -2.713, 4.466], [-3.833, -9.931, 4.472], [-1.281, -2.713, 4.47], [-5.112, -7.218, 4.469], [-2.554, -7.214, 4.464], [-5.107, -10.834, 4.463], [-6.389, -6.32, 4.47], [-2.556, -3.612, 4.472], [-5.111, -3.61, 4.466], [-5.108, -0.904, 5.729], [-2.554, -8.127, 5.735], [-3.829, -1.808, 5.726], [-2.555, -0.901, 5.74], [-6.382, -9.026, 5.731], [-1.277, -1.805, 5.729], [-3.834, -9.024, 5.736], [-5.108, -8.122, 5.757], [-2.554, -4.523, 5.746], [-5.113, -4.519, 5.749], [-3.83, -5.422, 5.736], [-1.28, -5.423, 5.747], [-2.564, -10.836, 6.972], [-5.108, -10.833, 6.996], [-2.554, -7.224, 6.997], [-3.828, -2.71, 7.006], [-6.389, -9.946, 7.004], [-2.549, -3.617, 7.001], [-1.28, -2.711, 7.01], [-5.104, -3.611, 7.007], [-3.833, -6.329, 7.011], [-3.835, -9.926, 7.024], [-5.112, -7.223, 7.026], [-6.386, -6.321, 7.043], [-5.13, -0.921, 8.234], [-3.837, -1.776, 8.245], [-2.544, -8.174, 8.277], [-6.396, -9.052, 8.271], [-1.287, -1.792, 8.275], [-2.567, -0.893, 8.292], [-3.808, -5.419, 8.293], [-2.546, -4.519, 8.319], [-3.846, -9.031, 8.317], [-5.086, -4.525, 8.315], [-5.121, -8.164, 8.335], [-6.368, -5.396, 8.331], [-3.773, -6.393, 9.452], [-0.049, -0.024, 9.454], [-2.486, -7.213, 9.484], [-2.548, -3.509, 9.494], [-1.262, -2.725, 9.501], [-3.832, -2.652, 9.502], [-5.094, -3.536, 9.508], [-5.172, -10.782, 9.541], [-3.84, -10.004, 9.561], [-6.48, -9.984, 9.571], [-6.338, -6.304, 9.575], [-5.073, -7.191, 9.596], [-4.035, -0.908, 11.212], [-2.319, -8.877, 11.258], [-3.062, -6.192, 11.374], [-3.763, -3.563, 11.425], [-4.051, -10.858, 11.597], [-1.183, -2.71, 11.612], [-5.616, -5.477, 11.62], [-4.896, -8.163, 11.744], [-6.007, -10.035, 13.305], [-2.221, -4.563, 13.35], [-6.737, -7.326, 13.37], [-2.85, -1.858, 13.43], [-0.259, -1.131, 13.645], [-4.181, -6.538, 13.698], [-3.457, -9.281, 13.723], [-4.817, -3.842, 13.782], [-6.002, -5.658, 15.517], [-1.52, -2.934, 15.515], [-5.324, -8.369, 15.464], [-2.107, -0.237, 15.484], [-3.415, -4.905, 15.854], [-4.071, -2.197, 15.863], [-2.775, -7.629, 15.852], [-7.212, -10.33, 15.824], [-4.595, -6.722, 17.615], [-5.224, -4.003, 17.624], [-3.941, -9.438, 17.615], [-0.754, -1.296, 17.639], [-2.03, -5.974, 17.962], [-2.654, -3.26, 17.954], [-6.492, -8.693, 17.962], [-3.293, -0.558, 17.964], [-3.223, -7.785, 19.727], [-3.862, -5.068, 19.727], [-2.554, -10.509, 19.742], [-4.446, -2.368, 19.75], [-5.776, -7.044, 20.077], [-1.3, -4.314, 20.074], [-5.091, -9.766, 20.09], [-1.882, -1.626, 20.101]]}, "structure_relaxed_in_r2scan": {"lattice_angstrom": [[-5.11, 0.0, 0.0], [-2.555, -10.84, 0.0], [0.82, -4.99, 35.737]], "species": ["Re", "Re", "Re", "Re", "Re", "Re", "Re", "Re", "Re", "Re", "Re", "Re", "Re", "Re", "Re", "Re", "N", "N", "N", "B", "N", "B", "B", "B", "B", "N", "N", "B", "B", "N", "N", "B", "B", "N", "N", "N", "B", "B", "B", "N", "N", "N", "N", "N", "B", "N", "B", "B", "B", "B", "N", "B", "B", "B", "N", "B", "N", "B", "N", "B", "B", "N", "N", "N", "N", "B", "N", "B", "B", "B", "N", "B", "N", "B", "N", "N", "N", "N", "N", "N", "N", "N", "B", "B", "B", "B", "B", "B", "N", "N", "N", "N", "N", "N", "B", "B", "B", "B", "B", "B", "N", "N", "N", "N", "N", "N", "B", "B", "B", "B", "B", "B", "N", "N", "N", "N", "N", "N", "B", "B", "B", "B", "B", "B", "N", "N", "N", "N", "N", "N", "B", "B", "B", "B", "B", "B", "N", "N", "N", "N", "N", "N", "B", "B", "B", "B", "B", "B", "B", "N", "N", "N", "N", "N", "B", "B", "B", "N", "B", "B", "N", "N", "B", "N", "B", "B", "B", "N", "N", "N", "B", "B", "B", "B", "B", "N", "N", "B", "N", "B", "N", "N", "B", "N", "N", "B", "N", "B", "B", "N", "B", "N", "B", "N", "N", "B", "N", "B", "B", "B", "N", "N", "B", "B", "N", "N", "N", "B", "Re", "Re", "Re", "Re", "Re", "Re", "Re", "Re", "Re", "Re", "Re", "Re", "Re", "Re", "Re", "Re", "Re", "Re", "Re", "Re", "Re", "Re", "Re", "Re", "Re", "Re", "Re", "Re", "Re", "Re", "Re", "Re", "Re", "Re", "Re", "Re", "Re", "Re", "Re", "Re"], "cartesian_positions_angstrom": [[-3.284, -1.008, -13.822], [-2.643, -3.76, -13.831], [-1.942, -6.465, -13.785], [-6.402, -9.122, -13.757], [-0.755, -0.202, -13.58], [-3.87, -8.383, -13.469], [-5.138, -2.97, -13.489], [-4.495, -5.693, -13.418], [-2.2, -2.146, -11.816], [-6.283, -4.776, -11.822], [-5.443, -7.57, -11.69], [-5.017, -10.378, -11.361], [-4.922, -1.245, -11.463], [-2.369, -9.476, -11.47], [-2.871, -6.715, -11.362], [-3.718, -4.123, -11.297], [-2.617, -8.175, -9.651], [-5.09, -4.575, -9.565], [-2.507, -0.864, -9.546], [-3.909, -9.027, -9.58], [-5.147, -8.125, -9.57], [-1.325, -5.358, -9.552], [-6.363, -8.998, -9.539], [-1.229, -1.709, -9.5], [-3.817, -5.428, -9.481], [-2.598, -4.518, -9.454], [-5.056, -0.938, -9.448], [-3.776, -1.729, -9.482], [-5.092, -3.608, -8.34], [-1.257, -2.72, -8.324], [-6.411, -6.34, -8.339], [-5.128, -7.219, -8.327], [-2.566, -7.24, -8.307], [-6.379, -9.924, -8.294], [-3.836, -9.93, -8.295], [-3.838, -6.372, -8.294], [-5.093, -10.815, -8.277], [-2.55, -3.588, -8.285], [-2.541, -10.8, -8.287], [-3.807, -2.712, -8.301], [-5.106, -4.519, -7.04], [-2.549, -8.134, -7.031], [-2.544, -0.904, -7.017], [-5.106, -8.125, -7.028], [-1.277, -5.422, -7.032], [-2.548, -4.52, -7.012], [-1.261, -1.803, -7.019], [-3.83, -5.422, -7.018], [-6.377, -9.024, -7.013], [-3.828, -9.026, -7.021], [-5.1, -0.893, -7.01], [-3.826, -1.8, -7.013], [-5.104, -3.617, -5.753], [-2.554, -7.228, -5.749], [-1.273, -2.717, -5.749], [-5.11, -7.227, -5.75], [-6.389, -6.325, -5.752], [-2.548, -3.624, -5.743], [-3.831, -6.325, -5.747], [-5.108, -10.84, -5.742], [-2.553, -10.838, -5.739], [-3.822, -2.714, -5.746], [-6.385, -9.937, -5.742], [-3.833, -9.937, -5.744], [-5.107, -4.514, -4.471], [-1.277, -1.808, -4.469], [-2.553, -8.131, -4.472], [-1.274, -5.416, -4.471], [-3.829, -5.416, -4.469], [-3.834, -9.032, -4.471], [-5.108, -8.125, -4.469], [-6.382, -9.031, -4.469], [-2.554, -0.905, -4.47], [-3.835, -1.806, -4.468], [-5.112, -0.903, -4.466], [-2.549, -4.513, -4.465], [-1.278, -2.71, -3.194], [-3.832, -9.936, -3.194], [-3.832, -2.71, -3.194], [-6.387, -9.936, -3.194], [-6.387, -6.323, -3.194], [-3.832, -6.323, -3.194], [0.0, 0.0, -3.194], [-2.555, -7.227, -3.194], [-2.555, 0.0, -3.194], [-5.11, -7.227, -3.194], [-5.11, -3.613, -3.194], [-2.555, -3.613, -3.194], [-5.11, -0.903, -1.916], [-2.555, -8.13, -1.916], [-2.555, -0.903, -1.916], [-5.11, -8.13, -1.916], [-5.11, -4.517, -1.916], [-2.555, -4.517, -1.916], [-6.387, -9.033, -1.916], [-1.278, -5.42, -1.916], [-3.832, -9.033, -1.916], [-3.832, -5.42, -1.916], [-3.832, -1.807, -1.916], [-1.278, -1.807, -1.916], [-6.387, -9.936, -0.639], [-6.387, -6.323, -0.639], [-3.832, -9.936, -0.639], [-3.832, -6.323, -0.639], [-3.832, -2.71, -0.639], [-1.278, -2.71, -0.639], [-5.11, -7.227, -0.639], [-5.11, -3.613, -0.639], [-2.555, -7.227, -0.639], [-2.555, -3.613, -0.639], [-2.555, 0.0, -0.639], [0.0, 0.0, -0.639], [-5.11, -8.13, 0.639], [-5.11, -4.517, 0.639], [-2.555, -8.13, 0.639], [-2.555, -4.517, 0.639], [-2.555, -0.903, 0.639], [-5.11, -0.903, 0.639], [-3.832, -5.42, 0.639], [-3.832, -1.807, 0.639], [-1.278, -5.42, 0.639], [-1.278, -1.807, 0.639], [-3.832, -9.033, 0.639], [-6.387, -9.033, 0.639], [-3.832, -6.323, 1.916], [-3.832, -2.71, 1.916], [-6.387, -6.323, 1.916], [-1.278, -2.71, 1.916], [-3.832, -9.936, 1.916], [-6.387, -9.936, 1.916], [-2.555, -3.613, 1.916], [-2.555, 0.0, 1.916], [-5.11, -3.613, 1.916], [0.0, 0.0, 1.916], [-2.555, -7.227, 1.916], [-5.11, -7.227, 1.916], [-2.555, -4.517, 3.194], [-2.555, -0.903, 3.194], [-5.11, -4.517, 3.194], [-5.11, -0.903, 3.194], [-2.555, -8.13, 3.194], [-5.11, -8.13, 3.194], [-1.278, -1.807, 3.194], [-3.832, -9.033, 3.194], [-3.832, -1.807, 3.194], [-6.387, -9.033, 3.194], [-1.278, -5.42, 3.194], [-3.832, -5.42, 3.194], [-7.661, -10.836, 4.467], [-6.385, -9.931, 4.464], [-3.835, -6.324, 4.47], [-3.834, -2.718, 4.472], [-3.83, -9.932, 4.472], [-1.276, -2.717, 4.468], [-5.114, -7.225, 4.472], [-2.561, -7.229, 4.468], [-5.109, -10.836, 4.47], [-6.394, -6.326, 4.472], [-2.553, -3.62, 4.472], [-5.112, -3.622, 4.471], [-5.112, -0.907, 5.741], [-2.556, -8.133, 5.746], [-3.834, -1.811, 5.741], [-2.557, -0.907, 5.75], [-6.387, -9.035, 5.739], [-1.28, -1.812, 5.741], [-3.836, -9.032, 5.748], [-5.11, -8.129, 5.759], [-2.554, -4.522, 5.756], [-5.11, -4.521, 5.752], [-3.833, -5.425, 5.748], [-1.276, -5.427, 5.756], [-2.573, -10.838, 7.004], [-5.116, -10.835, 7.016], [-2.556, -7.228, 7.019], [-3.831, -2.712, 7.019], [-6.395, -9.945, 7.018], [-2.552, -3.616, 7.026], [-1.284, -2.712, 7.024], [-5.109, -3.616, 7.024], [-3.831, -6.33, 7.018], [-3.844, -9.934, 7.028], [-5.114, -7.226, 7.046], [-6.39, -6.327, 7.041], [-5.133, -0.926, 8.268], [-3.844, -1.777, 8.272], [-2.55, -8.172, 8.284], [-6.4, -9.041, 8.289], [-1.289, -1.801, 8.31], [-2.567, -0.901, 8.308], [-3.818, -5.424, 8.319], [-2.555, -4.52, 8.321], [-3.851, -9.029, 8.319], [-5.1, -4.526, 8.316], [-5.122, -8.166, 8.333], [-6.378, -5.41, 8.337], [-3.794, -6.401, 9.475], [-0.044, -0.013, 9.484], [-2.514, -7.239, 9.504], [-2.556, -3.523, 9.502], [-1.282, -2.734, 9.543], [-3.851, -2.67, 9.53], [-5.127, -3.558, 9.518], [-5.145, -10.781, 9.54], [-3.834, -9.993, 9.574], [-6.458, -9.982, 9.592], [-6.351, -6.332, 9.566], [-5.086, -7.207, 9.617], [-3.945, -0.922, 11.205], [-2.368, -8.858, 11.271], [-3.056, -6.18, 11.398], [-3.796, -3.521, 11.488], [-4.066, -10.77, 11.693], [-1.256, -2.62, 11.691], [-5.674, -5.391, 11.582], [-4.912, -8.113, 11.78], [-5.995, -9.958, 13.373], [-2.191, -4.488, 13.411], [-6.708, -7.262, 13.432], [-2.863, -1.75, 13.53], [-0.249, -1.07, 13.664], [-4.164, -6.431, 13.711], [-3.412, -9.167, 13.805], [-4.788, -3.764, 13.805], [-5.99, -5.564, 15.549], [-1.477, -2.837, 15.572], [-5.29, -8.275, 15.511], [-2.071, -0.12, 15.554], [-3.406, -4.817, 15.898], [-4.044, -2.102, 15.921], [-2.747, -7.518, 15.913], [-7.189, -10.233, 15.881], [-4.577, -6.615, 17.664], [-5.176, -3.9, 17.678], [-3.922, -9.323, 17.676], [-0.74, -1.188, 17.687], [-2.001, -5.863, 18.006], [-2.619, -3.15, 18.003], [-6.47, -8.584, 18.011], [-3.281, -0.443, 18.022], [-3.201, -7.656, 19.764], [-3.851, -4.97, 19.798], [-2.52, -10.377, 19.792], [-4.429, -2.255, 19.8], [-5.768, -6.925, 20.144], [-1.296, -4.184, 20.101], [-5.054, -9.641, 20.149], [-1.85, -1.489, 20.132]]}}], "run_times": ["structure search with the learned potential PET-MAD, 4 runs (164 to 256 atoms): 521 to 1,596 s each on 16 vCPUs (AMD EPYC, Intel Xeon).", "r²SCAN relaxation in our DFT code, 2 runs (248 to 256 atoms): 1,448 to 3,216 s each on 16 vCPUs (Intel Xeon).", "r²SCAN single point in our DFT code (256 atoms): 3,368 s on 16 vCPUs (Intel Xeon).", "r²SCAN single point in our DFT code (248 atoms): 465 s on 16 vCPUs (Intel Xeon)."]}